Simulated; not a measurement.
{"formula": "Nb5Pt", "space_group": "Cmmm", "property": "plasma frequency and Fermi velocity", "method": {"name": "r²SCAN", "program": "The DFT code and BoltzTraP2 26.3.1", "known_error": "In our tests on 28 metals, its plasma frequencies missed the measured ones by 13% in the median and were mostly too high, most of all in the magnets Fe and FeSn, at 1.7 and 2.6 times the measured."}, "notes": ["BoltzTraP2 interpolated the bands from 2240 irreducible k-points. The sums over the Fermi surface are at 300 K, without spin–orbit coupling. The plasma frequency is Drude's, unscreened. All electrons are taken to have one mean free path λ, which isn't calculated. Correlations that make electrons heavier are left out."], "caution": "The crystal's structure or ground state is in some doubt; see the notes after the results.", "structure": {"cell": {"a": 4.605, "b": 9.86, "c": 4.613}, "sites": [["Nb", "2a", 0, 0, 0], ["Nb", "4i", 0, 0.3325, 0], ["Nb", "4j", 0, 0.1657, 0.5], ["Pt", "2c", 0.5, 0, 0.5]], "relaxed_in": "r²SCAN", "starting_structure": "a calculated one from the Alexandria database"}, "values": {"plasma_frequency_eV": 4.33, "rms_fermi_velocity_1e5_m_per_s": 3.94, "resistivity_times_mean_free_path_1e-16_ohm_m2": 12.1, "lowest_plasma_frequency_eV": 3.99, "highest_plasma_frequency_eV": 4.83, "resistivity_times_mean_free_path_along_best_axis_1e-16_ohm_m2": 9.83, "resistivity_times_mean_free_path_along_worst_axis_1e-16_ohm_m2": 15.5}, "ground_state": {"method": "r²SCAN", "program": "dft", "energy_above_hull_meV_per_atom": 86, "magnetic_order": "none"}, "notes_on_the_results": {"notes": ["The plasma frequency is 4.83 eV along a, 4.12 along b and 3.99 along c, with a root mean square of 4.33. On their own k-mesh, these sums have 0.81 states per eV and atom at the Fermi level.", "The resistivity times λ is 9.83 × 10⁻¹⁶ Ω m² along a, 12.1 along b and 15.5 along c, with a harmonic mean of 12.1.", "The remaining notes are on the crystal's structure and ground state.", "Another structure of this formula, one from Alexandria in space group Cmmm too but with its atoms arranged differently, lies 24 meV per atom below the crystal."]}, "run_times": {"this_property": ["r²SCAN single point with band energies (6 atoms, 400 k-points, bands at 125 k-points): 13 s on 4 vCPUs (AMD EPYC).", "r²SCAN single point with band energies, 7 runs (6 atoms, 400 k-points): from 6 s (bands at 320 k-points) to 13 s (bands at 808 k-points) on 16 vCPUs (AMD EPYC), summing to 67 s.", "BoltzTraP2, band interpolation and Boltzmann transport, 4 runs (6 atoms, 6 bands): from 6 s (125 irreducible k-points) to 26 s (2,240 irreducible k-points) on 4 vCPUs (Intel Xeon), summing to 44 s.", "Together these used 22 vCPU-minutes."]}}